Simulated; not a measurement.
{"formula": "CeSn3", "space_group": "Pm-3m", "property": "the elastic constants, and the bulk, shear and Young's moduli", "method": {"name": "small strains, starting from the crystal as relaxed in r²SCAN+D4", "program": "our DFT code", "run_in": "r²SCAN+D4", "as_run": ["Our DFT code strained the relaxed crystal, in r²SCAN+D4."], "in_general": "The cell is strained slightly along each independent direction, its atoms are relaxed, and the elastic constants are read from the stresses, in the ground state's own method and magnetic order. The moduli are Hill's means for a dense polycrystal at 0 K. They say how a perfect crystal gives at first, and nothing of when it yields or breaks. Our DFT code, VASP or ABINIT gives the forces and stresses, and our own scripts fit the constants to them. Outside our DFT code they also relax the atoms, and they correct VASP's stress for its cutoff."}, "notes": ["Our DFT code strained the relaxed crystal, in r²SCAN+D4."], "caution": "Some of these results are doubtful; see the notes after them.", "structure": {"cell": {"a": 4.701}, "sites": [["Ce", "1a", 0, 0, 0], ["Sn", "3c", 0, 0.5, 0.5]], "relaxed_in": "r²SCAN+D4", "starting_structure": "a measured one from the Crystallography Open Database"}, "values": {"bulk_modulus_in_GPa": null, "shear_modulus_in_GPa": null, "Young's_modulus_in_GPa": null}, "notes_on_the_results": {"notes": ["Stiffness: no reliable result. The energy jumps in a strained cell, as it does where the electrons end in another state, so the stresses give no reliable elastic constants.", "A linear fit to the stresses all the same gives, in GPa, C₁₁ = 62.9, C₁₂ = 24.1, C₄₄ = 41.8 (atoms relaxed under strains of about 2%). Hill's mean of those gives a bulk modulus of 37.0 GPa and a shear modulus of 30.7 GPa. These numbers may be far off, and don't count as results."]}, "run_times": {"this_calculation": ["Our DFT code, r²SCAN+D4 relaxation in a fixed cell for the elastic constants, 3 runs (8 atoms, 10×10×10 k-mesh, spin-polarised, 1 step): 26 s to 2.5 min each on 16 vCPUs (Intel Xeon), summing to 4.7 min.", "dftd4, D4 dispersion coefficients under strain (8 atoms): 2 s on 4 vCPUs (Intel Xeon).", "Together these used 75 vCPU-minutes."]}}